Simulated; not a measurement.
{"formula": "GdLuCu2O2Te2", "space_group": "P4mm", "property": "electric field gradients and quadrupole couplings", "method": {"name": "r²SCAN", "program": "our DFT code", "known_error": "In our tests on 74 crystals, none a known magnet or with a U, 83 quadrupole couplings lay typically 10% from the measured ones, but small ones can be far off, and in four salts with nearly degenerate d orbitals Fe's Mössbauer splittings were mostly 1.6 to 3 times too large."}, "notes": ["The gradients are for atoms at rest. Vzz is the tensor's principal value of largest size. A coupling is the size of eQVzz/h, for the isotope's tabulated quadrupole moment Q (Stone, IAEA, INDC(NDS)-0833, 2021). A site's number counts its element's sites in the structure's order.", "Spin–orbit coupling is left out, which can move the gradients at and beside Gd, Lu and Te. In our tests it moved some heavy elements' by next to nothing, and Bi's in Bi₂Se₃ by over half.", "The gradient at Gd is less sure than the known error says: in our tests on three metals, Gd's was 0.4 to 1.6 times the measured one.", "The gradients are those of the magnetic state, whose order, uneven filling of the orbitals or slight distortion can give a site a gradient or an asymmetry that the structure's symmetry forbids. Where it makes a site's atoms differ, the largest is given. An NQR line leaves out the hyperfine field of that order, which would split it.", "The remaining notes are on the crystal's structure and ground state.", "The gap in r²SCAN is typically 20 to 30% too narrow, by our tests.", "With spin–orbit coupling a gap in r²SCAN is usually too narrow, so it needn't be nearer the real one than the gap without.", "r²SCAN can choose the wrong magnetic order, or give one to a crystal that really has none."], "caution": "Some of these results are doubtful; see the notes after them.", "values": {"sites": {"Gd": {"Vzz_1e21_V_per_m2": 13.7, "asymmetry": 0.0, "isotope": "155Gd", "quadrupole_coupling_size_MHz": 422, "highest_NQR_line_MHz": 211}, "Lu": {"Vzz_1e21_V_per_m2": 25.4, "asymmetry": 0.0, "isotope": "175Lu", "quadrupole_coupling_size_MHz": 2143, "highest_NQR_line_MHz": 459}, "Cu": {"Vzz_1e21_V_per_m2": 0.62, "asymmetry": 0.97, "isotope": "63Cu", "quadrupole_coupling_size_MHz": 3.3, "highest_NQR_line_MHz": 1.89}, "O": {"Vzz_1e21_V_per_m2": -0.83, "asymmetry": 0.33, "isotope": "17O", "quadrupole_coupling_size_MHz": 0.512, "highest_NQR_line_MHz": 0.151}, "Te1": {"Vzz_1e21_V_per_m2": 11.5, "asymmetry": 0.0}, "Te2": {"Vzz_1e21_V_per_m2": 12.2, "asymmetry": 0.0}}}, "structure": {"cell": {"a": 3.966, "c": 9.39}, "sites": [["Gd", "1a", 0, 0, 0], ["Lu", "1b", 0.5, 0.5, 0.2291], ["Cu", "2c", 0.5, 0, 0.6164], ["O", "2c", 0.5, 0, 0.1224], ["Te", "1a", 0, 0, 0.4299], ["Te", "1b", 0.5, 0.5, 0.8033]], "relaxed_in": "r²SCAN", "starting_structure": "a calculated one from the Open Quantum Materials Database"}, "ground_state": {"method": "r²SCAN", "program": "our DFT code", "energy_above_hull_meV_per_atom": 52, "magnetic_order": "antiferromagnetic"}, "repeats": [{"of": "a calculation of field gradients", "report": ["Electric field gradients at Cu, by VASP in r²SCAN, for the crystal at rest. Vzz is the tensor's principal value of largest size, in 10²¹ V/m², and η its asymmetry. C_Q is the size of eQVzz/h, for ⁶³Cu, which has spin 3/2 and Q = −220 mb. Every atom is held where it was in our DFT code's calculation of the field gradients.", "Cu: Vzz = ±0.61 and η = 0.98, so ⁶³Cu has C_Q = 3.27 MHz and its NQR line at 1.87 MHz.", "Vzz at other sites: Gd +13.1, Lu +25.1, O −0.83, Te1 +10.9, Te2 +11.5.", "Spin–orbit coupling is left out, which can move the gradients at and beside Gd, Lu and Te.", "In our tests in r²SCAN, gradients of under 10²¹ V/m² differed between the two codes by 0.09 × 10²¹ or more at one site in ten.", "The number of sites follows from the structure, which the repeat holds, so it isn't checked."]}], "notes_on_the_results": {"notes": ["By Löwdin's projections, Cu's d orbitals hold 9.86 electrons, and dxy + dx²−y² − (dxz + dyz)/2 − dz² is 0.00, with z along the axis of Vzz. These counts move charge from anions to cations, so they compare only between sites with like neighbours, and to about 0.03 electron. A positive imbalance makes Vzz more positive, but uneven p orbitals, which aren't counted, often outweigh it.", "Where the asymmetry is near 1, Vzz's sign and axis say little."]}, "run_times": {"this_property": ["Our DFT code, r²SCAN single point with electric field gradients (16 atoms, 128 k-points, spin-polarised): 5.5 min on 4 vCPUs (Intel Xeon).", "Our DFT code, r²SCAN single point (16 atoms, 128 k-points, spin-polarised): 6.6 min on 4 vCPUs (Intel Xeon).", "Together these used 48 vCPU-minutes."]}}